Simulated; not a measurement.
{"formula": "Cu2Mn(PO4)2", "space_group": "P1", "property": "altermagnetism and spin splitting", "method": {"name": "r²SCAN+U (U = 3 eV on Cu and 1.7 eV on Mn)", "program": "dft", "known_error": "Its classing of a given order agreed with a second analysis for all 137 antiferromagnets in our tests, so it is as sure as the calculated order and structure."}, "notes": ["The remaining notes are on the crystal's structure and ground state.", "In our tests on ten oxides and oxychlorides of divalent Cu, the gap in r²SCAN with a U missed measured ones by 0.4 eV on average, and was from 1.0 too narrow to 0.4 too wide.", "r²SCAN+U can choose the wrong magnetic order, or give one to a crystal that really has none.", "Where Cu is beyond divalent, the gap and the moments can be false: r²SCAN with a U gave both to LaCuO₃, whose films are paramagnetic metals (Wang et al., arXiv:2504.07369, 2025)."], "caution": "The crystal's structure or ground state is in some doubt; see the notes after the results.", "values": {"is_altermagnet": false, "largest_spin_moment_within_a_sphere_μB": 4.16}, "structure": {"cell": {"a": 4.825, "b": 5.393, "c": 6.361, "alpha": 73.24, "beta": 86.8, "gamma": 68.95}, "sites": [["Cu", "1a", 0, 0, 0], ["Cu", "1a", 0.2663, 0.2384, 0.3133], ["Mn", "1a", 0.5604, 0.498, 0.625], ["P", "1a", 0.6364, 0.5651, 0.0959], ["P", "1a", 0.9091, 0.8893, 0.5337], ["O", "1a", 0.0421, 1.0056, 0.3127], ["O", "1a", 0.0973, 0.5889, 0.6429], ["O", "1a", 0.428, 0.8517, 0.9702], ["O", "1a", 0.5056, 0.4539, 0.3163], ["O", "1a", 0.5931, 0.9012, 0.481], ["O", "1a", 0.6647, 0.3579, 0.9615], ["O", "1a", 0.8966, 0.0771, 0.6806], ["O", "1a", 0.9417, 0.5736, 0.1443]], "relaxed_in": "r²SCAN+U (U = 3 eV on Cu and 1.7 eV on Mn)", "starting_structure": "a guess, made by putting other elements into another crystal's structure, and relaxing or resizing it with learned potentials"}, "ground_state": {"method": "r²SCAN+U", "program": "dft", "energy_above_hull_meV_per_atom": 7, "magnetic_order": "antiferromagnetic"}, "notes_on_the_results": {"notes": ["In the calculated order, spins are opposed in all of the Cu1–Mn pairs at 3.19 Å and in all of the Cu1–Cu2 pairs at 3.20 Å. An element's sites are numbered as they come in the structure. The real crystal's pattern can be another.", "It isn't an altermagnet, since a translation takes one spin's atoms to the other's, which makes the two spins' bands the same at every k-point. None of the orders that were searched is one.", "The remaining notes are on the crystal's structure and ground state.", "In rougher runs, whose k-points may differ, another magnetic order lies only 2.4 meV per Cu or Mn atom above the one that is given, and has a gap in r²SCAN+U that is about 0.4 eV narrower."]}}